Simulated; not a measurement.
{"formula": "CsPaSb2", "space_group": "R-3m", "property": "electric field gradients and quadrupole couplings", "method": {"name": "r²SCAN+rVV10", "program": "dft", "known_error": "In our tests on 74 crystals, 83 quadrupole couplings of various elements lay typically 10% from the measured ones, and within 25% four times in five, though small ones can be far off."}, "notes": ["The gradients are for atoms at rest. Vzz is the tensor's principal value of largest size. A coupling is the size of eQVzz/h, for the isotope's tabulated quadrupole moment Q (Stone, IAEA, INDC(NDS)-0833, 2021). The gradients are calculated with harder PAW data than usual, which can change the gradients at elements other than Pa by about a tenth.", "Spin–orbit coupling is left out, which can move the gradients at and beside Pa and Sb. In our tests it moved some heavy elements' by next to nothing, and Bi's in Bi₂Se₃ by over half.", "The remaining notes are on the crystal's structure and ground state.", "Few compounds of Pa have been made, so a missing competing phase is likelier than usual.", "Without spin–orbit coupling, a narrow gap in r²SCAN+rVV10 of a compound of Sb, Te, Hg or Tl can be too wide as well as too narrow.", "With spin–orbit coupling a gap in r²SCAN+rVV10 is usually too narrow, so it needn't be nearer the real one than the gap without."], "values": {"sites": {"Cs": {"Vzz_1e21_V_per_m2": -11.1, "asymmetry": 0.0, "isotope": "133Cs", "quadrupole_coupling_size_MHz": 0.922, "highest_NQR_line_MHz": 0.198}, "Pa": {"Vzz_1e21_V_per_m2": 13.4, "asymmetry": 0.0, "Vzz_axis": "along c"}, "Sb": {"Vzz_1e21_V_per_m2": 5.49, "asymmetry": 0.0, "isotope": "121Sb", "quadrupole_coupling_size_MHz": 72.1, "highest_NQR_line_MHz": 21.6}}}, "structure": {"cell": {"a": 4.541, "c": 26.431}, "sites": [["Cs", "3a", 0, 0, 0], ["Pa", "3b", 0, 0, 0.5], ["Sb", "6c", 0, 0, 0.2266]], "relaxed_in": "r²SCAN+rVV10", "starting_structure": "a calculated one from the Alexandria database"}, "ground_state": {"method": "r²SCAN+rVV10", "program": "dft", "energy_above_hull_meV_per_atom": 32, "magnetic_order": "none"}, "run_times": {"this_property": ["r²SCAN+rVV10 single point with electric field gradients (4 atoms, 256 k-points, 800 eV cutoff): 93 s on 4 vCPUs (Intel Xeon)."]}}